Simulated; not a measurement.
{"formula": "PbMn(SeO4)2", "space_group": "R32", "property": "relaxed structure and formation energy", "method": {"name": "r²SCAN+U (U = 1.7 eV on Mn)", "program": "dft", "known_error": "On oxides and halides with a U in our tests, it missed measured formation enthalpies by 0.03 eV per atom and volumes by 1% on average. Its competing phases and elements may have used any of our builds. Put on one zero, their energies agreed within 0.13 meV per atom in nine of ten, but about one magnetic run in fifty ended in another state."}, "notes": ["A learned potential took the relaxation's first steps, and DFT finished it. No distortion of lower symmetry was looked for, except any that an order of spins or orbitals brings, so the crystal may be unstable against one.", "The values with spin–orbit coupling rest on a further run, with no atom moved and the spins started along c. All the others leave it out. In our tests on four compounds of Pb, formation energies lay 0.12 eV per atom below measured enthalpies on average without the coupling, and 0.03 below with it.", "The hull is built from a list of measured and predicted phases of these elements, in the same method. Most of those were relaxed by a learned potential and then loosely by DFT, which in a few left the potential's cell as it was.", "The energies of the metals with a U, and of O₂, F₂ and Cl₂, each have a shift that is fitted to measured formation enthalpies.", "A label such as O1 counts that element's sites, in the structure's order.", "The formation energy is relative to fcc Pb, Mn's fitted energy, trigonal Se and O₂'s fitted energy.", "Our list of phases has no other structure of this formula, so none was compared.", "In our tests on oxides of divalent Mn or Ni, the gap in r²SCAN with a U was mostly too narrow, by up to 1.8 eV.", "With spin–orbit coupling a gap in r²SCAN+U is usually too narrow, so it needn't be nearer the real one than the gap without.", "r²SCAN+U can choose the wrong magnetic order, or give one to a crystal that really has none."], "caution": "Some of these results are doubtful; see the notes after them.", "values": {"formation_energy_eV_per_atom": -1.159, "energy_above_hull_meV_per_atom": 95, "band_gap_eV": 3.17, "gap_is_direct": false, "least_direct_gap_eV": 3.51, "density_g_per_cm3": 5.59, "volume_Å3_per_atom": 13.56, "magnetic_order": "ferromagnetic", "kind_of_order_is_decided_in_this_method": false, "net_moment_μB_per_formula_unit": 5.0, "formation_energy_with_spin_orbit_eV_per_atom": -1.126, "band_gap_with_spin_orbit_eV": 2.9, "dimensions_of_bonding": 3, "is_polar": false, "nearest_neighbours_Å": {"Se–O": 1.65, "Mn–O": 2.21, "Pb–O": 2.88}, "neighbours": {"Pb": "12 O (6 at 2.88 and 6 at 2.94 Å) [PbO₁₂ anticuboctahedron]", "Mn": "6 O at 2.21 Å [MnO₆ trigonal prism]", "Se": "4 O at 1.65 Å [SeO₄ tetrahedron]", "O1": "1 Se at 1.65 Å and 3 Pb at 2.88 Å", "O2": "1 Se at 1.65 Å, 1 Mn at 2.21 Å (Se–O–Mn 126°) and 1 Pb at 2.94 Å"}, "lowest_mixture_of_other_formulas": [{"formula": "PbSeO4", "space_group": "P2_1/c", "share_of_atoms": 0.5, "formation_energy_eV_per_atom": -1.142, "structure_is_from": "the Materials Project"}, {"formula": "Mn(SeO3)2", "space_group": "P2_1/c", "share_of_atoms": 0.375, "formation_energy_eV_per_atom": -1.211, "structure_is_from": "the Materials Project"}, {"formula": "MnO2", "space_group": "P4_2/mnm", "share_of_atoms": 0.125, "formation_energy_eV_per_atom": -1.836, "structure_is_from": "the Materials Project"}], "energy_above_that_mixture_meV_per_atom": 95}, "structure": {"cell": {"a": 4.971, "c": 22.818}, "sites": [["Pb", "3a", 0, 0, 0], ["Mn", "3b", 0, 0, 0.5], ["Se", "6c", 0, 0, 0.2497], ["O", "6c", 0, 0, 0.3222], ["O", "18f", 0.001, 0.3173, 0.2286]], "relaxed_in": "r²SCAN+U (U = 1.7 eV on Mn)", "before_relaxation": {"source": "a calculated one from the Alexandria database", "space_group": "R32", "cell": {"a": 5.05, "c": 23.316}, "sites": [["Pb", "3a", 0, 0, 0], ["Mn", "3b", 0, 0, 0.5], ["Se", "6c", 0, 0, 0.2491], ["O", "6c", 0, 0, 0.3213], ["O", "18f", 0.0031, 0.319, 0.2282]]}}, "notes_on_the_results": {"notes": ["Another state ties with parallel spins, which are shown by convention.", "The lowest orders that were compared lie within 1 meV per magnetic atom of each other, so in this method the crystal would order only below about 10 K, if at all, unless other pairs of spins couple more strongly.", "Through its 12 O, Pb shares edges with 6 Pb and 6 Se, and corners with 6 Mn. Through its 6 O, Mn shares corners with 6 Pb and 6 Se. Through its 4 O, Se shares edges with 3 Pb, and corners with 3 Mn.", "The magnetic order is undecided, since the lowest states are too close to rank with confidence.", "The gap depends on the order: in r²SCAN+U and on the same k-points, another state, with opposed spins and no net moment, has a gap that is 0.13 eV wider.", "Occupations of the d shells' natural orbitals, out of 1 for each spin, with U = 1.7 eV on Mn: Mn, majority 1.00, 0.99 × 4 and minority 0.07 × 2, 0.03 × 2, 0.02.", "The band gap is indirect, from the zone-boundary point k = (0, 0.5, 1) to the zone-boundary point k = (0, 0, 1.5). Both edges of the gap belong to the majority spin. The least direct gap within one spin lies at the zone-boundary point k = (0, 0, 1.5). Here k is in the reciprocal axes of the conventional cell."]}, "run_times": {"relaxation_and_ground_state": ["The learned potential PET-OMat, first guess at the structure, which DFT may not use (12 atoms): 10 s on 4 vCPUs (Intel Xeon).", "r²SCAN+U single point, 5 runs (spin-polarised): from 9 s (12 atoms, 32 k-points, light settings) to 21 s (12 atoms, 64 k-points) on 4 vCPUs (Intel Xeon), summing to 70 s.", "r²SCAN+U relaxation (12 atoms, 64 k-points, spin-polarised, 8 steps): 56 s on 4 vCPUs (Intel Xeon).", "r²SCAN+U relaxation, 2 runs (spin-polarised, 2 steps): 16 s (12 atoms, 256 k-points) and 21 s (24 atoms, 128 k-points) on 16 vCPUs (Intel Xeon).", "r²SCAN+U single point with band energies, 3 runs (12 atoms, 256 k-points, spin-polarised): from 12 s (bands at 20 k-points) to 18 s (bands at 19 k-points) on 16 vCPUs (Intel Xeon), summing to 43 s.", "r²SCAN+U single point with band energies (12 atoms, 32 k-points, bands at 13 k-points, spin-polarised): 30 s on 4 vCPUs (Intel Xeon).", "r²SCAN+U+SOC single point with band energies (12 atoms, 32 k-points, bands at 13 k-points): 49 s on 4 vCPUs (Intel Xeon).", "r²SCAN+U+SOC single point with band energies (12 atoms, 32 k-points, with a search for the band edges over many further k-points): 11 s on 16 vCPUs (Intel Xeon).", "Together these used 39 vCPU-minutes."]}}